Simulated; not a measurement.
{"formula": "Co3NiSi8", "space_group": "Pm-3m", "property": "dilute substitutional solute", "of": {"solute": "B", "on_the_site_of": "Si"}, "method": {"name": "r²SCAN supercell, relaxed in a fixed cell and corrected for its strain", "program": "dft", "known_error": "In pure non-magnetic metals, plain r²SCAN missed 22 measured heats of solution by 0.13 eV on average and up to 0.5, 32 changes of volume by 0.6 Å³ and up to 3.8, with transition metals' the worst, and 18 bindings with a vacancy by 0.07 eV and up to 0.2, and all three heats at saturation were 0.3 to 0.7 eV too high; no compound was checked."}, "notes": ["One atom of B took the place of one of Si in a supercell of 96 atoms that repeats every 10.6 Å, and the atoms were relaxed in the fixed cell.", "No site between the atoms was calculated, and B usually prefers one in a metal. Each relaxation kept its starting symmetry, so a lower form with less would have been missed. Zero-point motion and the entropy of vibrations are left out."], "values": {"replaces": "Si", "heat_of_solution_from_its_element_eV": 1.71, "chemical_potential_of_the_replaced_atom_for_that_heat_from_its_element_eV": -0.3, "heat_of_solution_at_saturation_eV": 1.71, "change_of_volume_Å3_per_solute_atom": -4.7, "strongest_binding_with_a_neighbouring_vacancy_eV": 0.39, "that_vacancy_is_of": "Co"}, "structure": {"cell": {"a": 5.324}, "sites": [["Co", "3c", 0, 0.5, 0.5], ["Ni", "1a", 0, 0, 0], ["Si", "8g", 0.2521, 0.2521, 0.2521]], "relaxed_in": "r²SCAN", "starting_structure": "an ordered model of a disordered alloy, made by putting other elements into a structure from the Materials Project or the Crystallography Open Database and relaxing it with the learned potential PET-OMat"}, "ground_state": {"method": "r²SCAN", "program": "dft", "energy_above_hull_meV_per_atom": 0, "magnetic_order": "none"}, "notes_on_the_results": {"notes": ["Its heat of solution on Si is 1.71 eV, counted from α-rhombohedral B (space group R-3m). That is for the growth of the host that favours the solute most, with a chemical potential, counted from the element at 0 K, of −0.30 eV for Si, in equilibrium with solid CoNiSi₄ from the Materials Project and solid CoSi from the Materials Project. None of the compounds of B that were calculated would form first in that growth, so the heat at saturation is the same. The higher that is, the less dissolves there. The other elements' sites weren't calculated, and may be cheaper.", "Relaxing moves the nearest atoms: 3 Co by 0.09 Å inwards on average; 1 Ni by 0.12 Å inwards; 6 Si by 0.01 Å inwards on average. By the cell's stress and the host's bulk modulus, each atom of B would shrink the crystal by 4.7 Å³, or 38% of a mean atom's volume. No moment was put on the solute.", "Its binding energy with a vacancy of Co at 2.30 Å is 0.39 eV, so they attract. There the B, which is on Si, moves 0.49 Å away from the empty site. With other neighbours it is 0.37 eV for Ni at 2.32 Å, 0.28 eV for Si at 2.64 Å and 0.20 eV for Si at 2.68 Å. Each is counted from the solute and the vacancy in cells of their own, with every cell corrected for its strain. A lone vacancy takes 1.78 eV on Co, 1.78 eV on Ni and 2.08 eV on Si, in the growth for which the heat of solution is given."]}, "run_times": {"this_property": ["Choice of a supercell: 3 s on 16 vCPUs (AMD EPYC).", "r²SCAN single point, 3 runs (12 atoms, 1,024 k-points): 12 to 16 s each on 4 vCPUs (AMD EPYC), summing to 41 s.", "r²SCAN single point, 16 runs: from 45 s (95 atoms, 3×3×3 k-mesh, spin-polarised) to 7.3 min (95 atoms, 128 k-points) on 16 vCPUs (AMD EPYC), summing to 47 min.", "r²SCAN relaxation in a fixed cell, 16 runs (3×3×3 k-mesh): from 34 s (96 atoms, 4 steps) to 3.8 min (95 atoms, 8 steps) on 16 vCPUs (AMD EPYC), summing to 29 min.", "Together these used 20 vCPU-hours.", "Its runs, timed or not, include those on the perfect crystal, but not any shared ones behind its elements' energies and its competing phases."]}}